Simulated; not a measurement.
{"formula": "Y1.5In0.5O3", "space_group": "Ia-3", "property": "random alloy", "of": {"alloy": "(Y1-xInx)2O3", "x": 0.25}, "method": {"name": "r²SCAN on a special quasirandom cell of 120 atoms, at 0 K and without the entropy of mixing; the gap is HSE06's without spin–orbit coupling, self-consistent on one k-point, plus what a dense mesh adds in the end members, and with degenerate band edges averaged", "program": "The DFT code, and icet 4.0 for the arrangement", "known_error": "In our tests on crystals other than halides to which it gave 4 to 6 eV, HSE06 missed 14 measured band gaps by 0.4 eV on average, nearly always too narrow, and 28 edges of absorption by as much, either way; in 15 alloys, mostly of tetrahedral semiconductors, its bowing was 0.2 eV off on average."}, "notes": ["The distances are means over each shared site's 6 nearest atoms.", "In is spread evenly over 2 kinds of site, though real atoms may prefer one.", "The formation energy is relative to hcp Y (ferromagnetic in r²SCAN, unlike the real metal; the moments lower it by about 40 meV per atom), tetragonal In and O₂ molecules."], "values": {"band_gap_eV": 4.49, "band_gap_with_spin_orbit_eV": 4.49, "gap_type": "indirect", "valence_top_at": "H", "conduction_bottom_at": "Γ", "least_direct_gap_eV": 4.63, "bowing_at_this_x_eV": 2.4, "end_members_gaps_in_this_structure_eV": {"Y2O3": 5.65, "In2O3": 2.6}, "mixing_energy_meV_per_atom": 25.5, "interaction_parameter_eV_per_shared_site": 0.34, "formation_energy_eV_per_atom": -3.341, "density_g_per_cm3": 5.47, "volume_Å3_per_atom": 14.49, "volume_above_vegards_law_percent": 0.2, "mean_nearest_neighbour_distances_Å": {"Y–O": 2.28, "In–O": 2.22}}, "measured": ["Measured on Y1.5In0.5O3 (alloy, Ia-3): band gap 4.7 eV (film, UV-vis transmission)."], "structure": {"cell": {"a": 10.504}, "sites": [[{"Y": 0.75, "In": 0.25}, "8a", 0, 0, 0], [{"Y": 0.75, "In": 0.25}, "24d", 0.2823, 0, 0.25], ["O", "48e", 0.0977, 0.1413, 0.6299]], "relaxed_in": "r²SCAN", "starting_structure": "one between the relaxed Y2O3 and In2O3, both begun in the structure of Y2O3, which is a measured one from the Crystallography Open Database"}, "ground_state": {"method": "r²SCAN", "program": "dft", "energy_above_hull_meV_per_atom": 26}, "notes_on_the_results": {"notes": ["The bowing is of the gap from H to Γ, which is 5.68 eV in Y2O3 and 2.74 in In2O3.", "The structure is the supercell's average, in Y2O3's symmetry, and the atoms lie up to 0.12 Å from its sites. A learned potential took the relaxation's first steps, and DFT finished it.", "Another structure of this formula, one built by analogy in space group R-3, lies 17 meV per atom below the crystal. That structure has a formation energy of −3.358 eV per atom and 14.5 Å³ per atom, and is listed with 20 atoms in its primitive cell. On its own mesh of k-points, that structure's gap is 4.2 eV in r²SCAN."]}, "run_times": {"this_property": ["The learned potential PET-MAD, first guess at the structure, which DFT may not use, 2 runs (40 atoms): 11 to 13 s each on 4 vCPUs.", "r²SCAN single point, 6 runs (40 atoms): from 15 s (4×4×4 k-mesh) to 59 s (3×3×3 k-mesh, spin-polarised) on 4 vCPUs, summing to 3.6 min.", "r²SCAN single point (40 atoms, 5×5×5 k-mesh): 11 s on 16 vCPUs (Intel Xeon).", "r²SCAN relaxation, 5 runs: from 9 s (40 atoms, 3×3×3 k-mesh, 2 steps) to 7.3 min (120 atoms, 2×2×2 k-mesh, 5 steps) on 16 vCPUs, summing to 9.2 min.", "r²SCAN single point with band energies, 2 runs (40 atoms, 3×3×3 k-mesh): 2 s (bands at 12 k-points) and 3 s (bands at 26 k-points) on one H100 GPU.", "r²SCAN single point with band energies, 2 runs: 28 s (40 atoms, 3×3×3 k-mesh, bands at 25 k-points) and 8.1 min (120 atoms, 1 k-point, bands at 14 k-points) on 16 vCPUs (Intel Xeon).", "r²SCAN single point with band energies, 3 runs (40 atoms): from 17 s (3 k-points, bands at 3 k-points) to 22 s (3×3×3 k-mesh, bands at 2 k-points) on 4 vCPUs (Intel Xeon), summing to 57 s.", "The learned potential PET-MAD, relaxations of the shaken end members, with the choice of their supercell (120 atoms): 39 s on 4 vCPUs (Intel Xeon).", "HSE06 single point with band energies, 3 runs (40 atoms, bands at 3 k-points): from 2.3 min (3 k-points) to 2.9 min (2×2×2 k-mesh) on 16 vCPUs, summing to 7.9 min.", "HSE06 single point with band energies (40 atoms, 3×3×3 k-mesh, bands at 3 k-points): 1.8 min on 32 vCPUs (AMD EPYC).", "icet and the learned potential PET-MAD, search for a special quasirandom structure, and its relaxation to start DFT from (120 atoms): 39 s on 4 vCPUs (Intel Xeon).", "r²SCAN+SOC single point with band energies, 2 runs (40 atoms, 3 k-points, bands at 3 k-points): 96 s to 1.8 min each on 16 vCPUs.", "HSE06 single point with unfolded bands (120 atoms, 1 k-point, bands at 3 k-points): 47 min on 16 vCPUs (AMD EPYC).", "Together these used 22 vCPU-hours and 5 s of an H100.", "Its runs, timed or not, include those on its pure end members."]}}